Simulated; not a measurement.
{"formula": "TiV2S6", "space_group": "C2/m", "property": "band gap", "method": {"name": "HSE06, without phonons or spin–orbit coupling", "program": "dft", "known_error": "In our tests on 44 magnetic insulators of 3d metals, HSE06 missed the measured gap, mostly an edge of absorption, by 0.7 eV on average, and was usually too wide."}, "notes": ["The least direct gap is taken within one spin.", "HSE06 can open a false gap in a magnetic chalcogenide, pnictide or intermetallic compound of V, Cr, Fe, Co or Ni that is really a metal, or make a real gap far too wide: in one of our tests three times the measured one.", "Coordinates of k are in the reciprocal axes of the conventional cell.", "The remaining notes are on the crystal's structure and ground state.", "Without a U, r²SCAN+rVV10 can turn an insulating sulfide or selenide with moments into a metal, as r²SCAN did GaV₄S₈ in our tests, though most such metals had no gap in HSE06 either.", "r²SCAN+rVV10 can give a metal moments that are too large, or that the real one lacks, and can choose the wrong order."], "caution": "The crystal's structure or ground state is in some doubt; see the notes after the results.", "structure": {"cell": {"a": 15.317, "b": 3.283, "c": 7.055, "beta": 108.88}, "sites": [["Ti", "2a", 0, 0, 0], ["V", "4i", 0.327, 0, 0.6584], ["S", "4i", 0.1665, 0, 0.0954], ["S", "4i", 0.168, 0, 0.5798], ["S", "4i", 0.4944, 0, 0.7501]], "relaxed_in": "r²SCAN+rVV10", "starting_structure": "a calculated one from the Alexandria database"}, "values": {"band_gap_eV": 0.14, "gap_type": "between opposite spins", "valence_top_at": "Γ", "conduction_bottom_at": "zone-boundary point k = (1, 0, −0.5)", "least_direct_gap_eV": 0.26, "least_direct_gap_at": "zone-boundary point k = (1, 0, −0.5)"}, "ground_state": {"method": "r²SCAN+rVV10", "program": "dft", "energy_above_hull_meV_per_atom": 38, "band_gap_eV": 0.0, "magnetic_order": "ferromagnetic", "kind_of_order_is_decided_in_this_method": false}, "notes_on_the_results": {"notes": ["The valence top is in the minority spin, and the conduction bottom in the other.", "The remaining notes are on the crystal's structure and ground state.", "The magnetic order is undecided, since the lowest states are too close to rank with confidence."]}, "run_times": {"this_property": ["HSE06 single point with band energies, 4 runs (9 atoms, 96 k-points, spin-polarised): from 52 s (bands at 5 k-points) to 73 s (bands at 10 k-points) on 16 vCPUs (AMD EPYC), summing to 4.2 min.", "PBEsol+U single point, 4 runs (9 atoms, 15 k-points, spin-polarised): 6 to 16 s each on 4 vCPUs (AMD EPYC), summing to 34 s.", "PBEsol+U search for the lowest filling of the orbitals (9 atoms, 15 k-points, spin-polarised, light settings): 59 s on 4 vCPUs (AMD EPYC).", "PBEsol+U single point, 2 runs (9 atoms, 15 k-points, spin-polarised): 6 to 10 s each on 4 vCPUs (AMD EPYC).", "Together these used 74 vCPU-minutes."]}}